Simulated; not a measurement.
{"series": "A molecule breaks one of a surface atom's bonds (the etchant: HF; the surface: Ge(111), with one H on each top Ge atom; the site: 1; the bond: to *Ge (a back bond); the atom's end groups: H₂F; the atom's bonds to the solid: 1; the added atom: Si)", "what_changes": "the proton's relay", "about": "These values are gathered from the members' own records, and the series may have further members that aren't given here. A pair of members is compared in the methods that have both. The methods disagree on it if two put it in opposite orders, each by more than any stated margin, and it's otherwise too close to tell if one is within that margin. Signs are counted likewise. A percentage is null where the mean size is within the margin. Agreement between methods doesn't show that they're right.", "quantities": [{"quantity": "the barrier from the lowest earlier minimum on the surface to the saddle, in eV", "methods_and_checks": ["Plane-wave PAW DFT on slabs in VASP 6.6.1, with no zero-point terms. A learned potential proposed the structures, r²SCAN+rVV10 converged them, and any other method is a single point on those. Where 17 saddles from the same search were set against experiments, mostly for small molecules on silicon and metals, r²SCAN+rVV10's energy from the gas was off by 0.38 eV on average (70% of their mean size), and too low in 16. Against seven measured activation energies of eliminations from silanes, halodisilanes and germanes in the gas, r²SCAN+rVV10 with zero-point terms was off by 0.18 eV on average (8%), and missed our mark on the changes between like reactions (0.28 eV off, or about 100% of their mean size). On those molecules ωB97M-V (7%) and CCSD(T) (5%) met our marks. The highest step of one atom's removal didn't predict the measured activation energies of eight whole etches of Si and SiO₂, and missed our mark. Three of those, all by halogens or their atoms, had a stage for which no path to a stable product was found, and the other five were off by 0.8 eV on average (about 80%). These checks, and any counts of repeated searches, are from calculations in our DFT code, another code. The quickest 26 of 28 steps that were searched afresh in both codes had the same sort of outcome, though in one a search found only a part of the path. Their r²SCAN+rVV10 barriers and other energies differed by a mean 0.018 eV (under 2%), and by at most 0.05 eV but for two reaction energies (0.13 and 0.28 eV), whose searches probably found different products. The other 2 weren't compared. RPBE has no dispersion term, so can put a state that dispersion binds, as it does a large adsorbed molecule, far too high. The methods' agreement is therefore also counted without it. A value “on a cluster” is a hybrid's on the slab, corrected to the named method on a cluster that is cut from it, and so isn't independent of that hybrid's."], "members": [{"member": "H₂O", "r²SCAN+rVV10": 0.7, "CCSD(T) on a cluster": 0.89, "HSE06-D3(BJ)": 0.78, "rev-vdW-DF2": 0.63, "RPBE": 0.84, "ωB97M-V on a cluster": 0.82}, {"member": "none", "r²SCAN+rVV10": 1.32, "CCSD(T) on a cluster": 1.71, "HSE06-D3(BJ)": 1.51, "rev-vdW-DF2": 1.26, "RPBE": 1.41, "ωB97M-V on a cluster": 1.53}], "agreement": {"margin": 0.03, "all methods but CCSD(T) on a cluster and RPBE and ωB97M-V on a cluster": {"on_each_member's_sign": {"agree": 2, "disagree": 0}, "on_each_pair's_order": {"agree": 1, "disagree": 0}}, "all methods": {"on_each_member's_sign": {"agree": 2, "disagree": 0}, "on_each_pair's_order": {"agree": 1, "disagree": 0}}, "HSE06-D3(BJ) against r²SCAN+rVV10": {"on_each_member's_sign": {"agree": 2, "disagree": 0}, "on_each_pair's_order": {"agree": 1, "disagree": 0}, "mean_difference": 0.135, "mean_absolute_difference_as_percent_of_the_mean_size": 13.4, "mean_absolute_difference_in_changes_between_members_as_percent_of_their_mean_size": 17.7}, "rev-vdW-DF2 against r²SCAN+rVV10": {"on_each_member's_sign": {"agree": 2, "disagree": 0}, "on_each_pair's_order": {"agree": 1, "disagree": 0}, "mean_difference": -0.065, "mean_absolute_difference_as_percent_of_the_mean_size": 6.4, "mean_absolute_difference_in_changes_between_members_as_percent_of_their_mean_size": 1.6}, "CCSD(T) on a cluster against r²SCAN+rVV10": {"on_each_member's_sign": {"agree": 2, "disagree": 0}, "on_each_pair's_order": {"agree": 1, "disagree": 0}, "mean_difference": 0.29, "mean_absolute_difference_as_percent_of_the_mean_size": 28.7, "mean_absolute_difference_in_changes_between_members_as_percent_of_their_mean_size": 32.3}, "RPBE against r²SCAN+rVV10": {"on_each_member's_sign": {"agree": 2, "disagree": 0}, "on_each_pair's_order": {"agree": 1, "disagree": 0}, "mean_difference": 0.115, "mean_absolute_difference_as_percent_of_the_mean_size": 11.4, "mean_absolute_difference_in_changes_between_members_as_percent_of_their_mean_size": 8.1}, "ωB97M-V on a cluster against r²SCAN+rVV10": {"on_each_member's_sign": {"agree": 2, "disagree": 0}, "on_each_pair's_order": {"agree": 1, "disagree": 0}, "mean_difference": 0.165, "mean_absolute_difference_as_percent_of_the_mean_size": 16.3, "mean_absolute_difference_in_changes_between_members_as_percent_of_their_mean_size": 14.5}}}, {"quantity": "the largest rise on the whole way from the reactants to the products, any desorption included, in eV", "methods_and_checks": ["Plane-wave PAW DFT on slabs in VASP 6.6.1, with no zero-point terms. A learned potential proposed the structures, r²SCAN+rVV10 converged them, and any other method is a single point on those. Where 17 saddles from the same search were set against experiments, mostly for small molecules on silicon and metals, r²SCAN+rVV10's energy from the gas was off by 0.38 eV on average (70% of their mean size), and too low in 16. Against seven measured activation energies of eliminations from silanes, halodisilanes and germanes in the gas, r²SCAN+rVV10 with zero-point terms was off by 0.18 eV on average (8%), and missed our mark on the changes between like reactions (0.28 eV off, or about 100% of their mean size). On those molecules ωB97M-V (7%) and CCSD(T) (5%) met our marks. The highest step of one atom's removal didn't predict the measured activation energies of eight whole etches of Si and SiO₂, and missed our mark. Three of those, all by halogens or their atoms, had a stage for which no path to a stable product was found, and the other five were off by 0.8 eV on average (about 80%). These checks, and any counts of repeated searches, are from calculations in our DFT code, another code. The quickest 26 of 28 steps that were searched afresh in both codes had the same sort of outcome, though in one a search found only a part of the path. Their r²SCAN+rVV10 barriers and other energies differed by a mean 0.018 eV (under 2%), and by at most 0.05 eV but for two reaction energies (0.13 and 0.28 eV), whose searches probably found different products. The other 2 weren't compared. RPBE has no dispersion term, so can put a state that dispersion binds, as it does a large adsorbed molecule, far too high. The methods' agreement is therefore also counted without it. A value “on a cluster” is a hybrid's on the slab, corrected to the named method on a cluster that is cut from it, and so isn't independent of that hybrid's."], "members": [{"member": "H₂O", "r²SCAN+rVV10": 0.7, "CCSD(T) on a cluster": 0.89, "HSE06-D3(BJ)": 0.78, "rev-vdW-DF2": 0.63, "RPBE": 0.84, "ωB97M-V on a cluster": 0.82}, {"member": "none", "r²SCAN+rVV10": 1.32, "CCSD(T) on a cluster": 1.71, "HSE06-D3(BJ)": 1.51, "rev-vdW-DF2": 1.26, "RPBE": 1.41, "ωB97M-V on a cluster": 1.53}], "agreement": {"margin": 0.03, "all methods but CCSD(T) on a cluster and RPBE and ωB97M-V on a cluster": {"on_each_member's_sign": {"agree": 2, "disagree": 0}, "on_each_pair's_order": {"agree": 1, "disagree": 0}}, "all methods": {"on_each_member's_sign": {"agree": 2, "disagree": 0}, "on_each_pair's_order": {"agree": 1, "disagree": 0}}, "HSE06-D3(BJ) against r²SCAN+rVV10": {"on_each_member's_sign": {"agree": 2, "disagree": 0}, "on_each_pair's_order": {"agree": 1, "disagree": 0}, "mean_difference": 0.135, "mean_absolute_difference_as_percent_of_the_mean_size": 13.4, "mean_absolute_difference_in_changes_between_members_as_percent_of_their_mean_size": 17.7}, "rev-vdW-DF2 against r²SCAN+rVV10": {"on_each_member's_sign": {"agree": 2, "disagree": 0}, "on_each_pair's_order": {"agree": 1, "disagree": 0}, "mean_difference": -0.065, "mean_absolute_difference_as_percent_of_the_mean_size": 6.4, "mean_absolute_difference_in_changes_between_members_as_percent_of_their_mean_size": 1.6}, "CCSD(T) on a cluster against r²SCAN+rVV10": {"on_each_member's_sign": {"agree": 2, "disagree": 0}, "on_each_pair's_order": {"agree": 1, "disagree": 0}, "mean_difference": 0.29, "mean_absolute_difference_as_percent_of_the_mean_size": 28.7, "mean_absolute_difference_in_changes_between_members_as_percent_of_their_mean_size": 32.3}, "RPBE against r²SCAN+rVV10": {"on_each_member's_sign": {"agree": 2, "disagree": 0}, "on_each_pair's_order": {"agree": 1, "disagree": 0}, "mean_difference": 0.115, "mean_absolute_difference_as_percent_of_the_mean_size": 11.4, "mean_absolute_difference_in_changes_between_members_as_percent_of_their_mean_size": 8.1}, "ωB97M-V on a cluster against r²SCAN+rVV10": {"on_each_member's_sign": {"agree": 2, "disagree": 0}, "on_each_pair's_order": {"agree": 1, "disagree": 0}, "mean_difference": 0.165, "mean_absolute_difference_as_percent_of_the_mean_size": 16.3, "mean_absolute_difference_in_changes_between_members_as_percent_of_their_mean_size": 14.5}}}, {"quantity": "the saddle's energy from the gas, in eV", "methods_and_checks": ["Plane-wave PAW DFT on slabs in VASP 6.6.1, with no zero-point terms. A learned potential proposed the structures, r²SCAN+rVV10 converged them, and any other method is a single point on those. Where 17 saddles from the same search were set against experiments, mostly for small molecules on silicon and metals, r²SCAN+rVV10's energy from the gas was off by 0.38 eV on average (70% of their mean size), and too low in 16. Against seven measured activation energies of eliminations from silanes, halodisilanes and germanes in the gas, r²SCAN+rVV10 with zero-point terms was off by 0.18 eV on average (8%), and missed our mark on the changes between like reactions (0.28 eV off, or about 100% of their mean size). On those molecules ωB97M-V (7%) and CCSD(T) (5%) met our marks. The highest step of one atom's removal didn't predict the measured activation energies of eight whole etches of Si and SiO₂, and missed our mark. Three of those, all by halogens or their atoms, had a stage for which no path to a stable product was found, and the other five were off by 0.8 eV on average (about 80%). These checks, and any counts of repeated searches, are from calculations in our DFT code, another code. The quickest 26 of 28 steps that were searched afresh in both codes had the same sort of outcome, though in one a search found only a part of the path. Their r²SCAN+rVV10 barriers and other energies differed by a mean 0.018 eV (under 2%), and by at most 0.05 eV but for two reaction energies (0.13 and 0.28 eV), whose searches probably found different products. The other 2 weren't compared. RPBE has no dispersion term, so can put a state that dispersion binds, as it does a large adsorbed molecule, far too high. The methods' agreement is therefore also counted without it. A value “on a cluster” is a hybrid's on the slab, corrected to the named method on a cluster that is cut from it, and so isn't independent of that hybrid's."], "members": [{"member": "H₂O", "r²SCAN+rVV10": -0.12, "CCSD(T) on a cluster": 0.25, "HSE06-D3(BJ)": 0.07, "rev-vdW-DF2": -0.08, "RPBE": 0.64, "ωB97M-V on a cluster": 0.11}, {"member": "none", "r²SCAN+rVV10": 1.0, "CCSD(T) on a cluster": 1.44, "HSE06-D3(BJ)": 1.23, "rev-vdW-DF2": 0.99, "RPBE": 1.36, "ωB97M-V on a cluster": 1.26}], "agreement": {"margin": 0.03, "all methods but CCSD(T) on a cluster and RPBE and ωB97M-V on a cluster": {"on_each_member's_sign": {"agree": 1, "disagree": 1}, "on_each_pair's_order": {"agree": 1, "disagree": 0}}, "all methods": {"on_each_member's_sign": {"agree": 1, "disagree": 1}, "on_each_pair's_order": {"agree": 1, "disagree": 0}}, "HSE06-D3(BJ) against r²SCAN+rVV10": {"on_each_member's_sign": {"agree": 1, "disagree": 1}, "on_each_pair's_order": {"agree": 1, "disagree": 0}, "mean_difference": 0.21, "mean_absolute_difference_as_percent_of_the_mean_size": 37.5, "mean_absolute_difference_in_changes_between_members_as_percent_of_their_mean_size": 3.6}, "rev-vdW-DF2 against r²SCAN+rVV10": {"on_each_member's_sign": {"agree": 2, "disagree": 0}, "on_each_pair's_order": {"agree": 1, "disagree": 0}, "mean_difference": 0.015, "mean_absolute_difference_as_percent_of_the_mean_size": 4.5, "mean_absolute_difference_in_changes_between_members_as_percent_of_their_mean_size": 4.5}, "CCSD(T) on a cluster against r²SCAN+rVV10": {"on_each_member's_sign": {"agree": 1, "disagree": 1}, "on_each_pair's_order": {"agree": 1, "disagree": 0}, "mean_difference": 0.405, "mean_absolute_difference_as_percent_of_the_mean_size": 72.3, "mean_absolute_difference_in_changes_between_members_as_percent_of_their_mean_size": 6.2}, "RPBE against r²SCAN+rVV10": {"on_each_member's_sign": {"agree": 1, "disagree": 1}, "on_each_pair's_order": {"agree": 1, "disagree": 0}, "mean_difference": 0.56, "mean_absolute_difference_as_percent_of_the_mean_size": 100.0, "mean_absolute_difference_in_changes_between_members_as_percent_of_their_mean_size": 35.7}, "ωB97M-V on a cluster against r²SCAN+rVV10": {"on_each_member's_sign": {"agree": 1, "disagree": 1}, "on_each_pair's_order": {"agree": 1, "disagree": 0}, "mean_difference": 0.245, "mean_absolute_difference_as_percent_of_the_mean_size": 43.7, "mean_absolute_difference_in_changes_between_members_as_percent_of_their_mean_size": 2.7}}}, {"quantity": "the adsorption energy, in eV", "methods_and_checks": ["Plane-wave PAW DFT on slabs in VASP 6.6.1, with no zero-point terms. A learned potential proposed the structures, r²SCAN+rVV10 converged them, and any other method is a single point on those. Where 17 saddles from the same search were set against experiments, mostly for small molecules on silicon and metals, r²SCAN+rVV10's energy from the gas was off by 0.38 eV on average (70% of their mean size), and too low in 16. Against seven measured activation energies of eliminations from silanes, halodisilanes and germanes in the gas, r²SCAN+rVV10 with zero-point terms was off by 0.18 eV on average (8%), and missed our mark on the changes between like reactions (0.28 eV off, or about 100% of their mean size). On those molecules ωB97M-V (7%) and CCSD(T) (5%) met our marks. The highest step of one atom's removal didn't predict the measured activation energies of eight whole etches of Si and SiO₂, and missed our mark. Three of those, all by halogens or their atoms, had a stage for which no path to a stable product was found, and the other five were off by 0.8 eV on average (about 80%). These checks, and any counts of repeated searches, are from calculations in our DFT code, another code. The quickest 26 of 28 steps that were searched afresh in both codes had the same sort of outcome, though in one a search found only a part of the path. Their r²SCAN+rVV10 barriers and other energies differed by a mean 0.018 eV (under 2%), and by at most 0.05 eV but for two reaction energies (0.13 and 0.28 eV), whose searches probably found different products. The other 2 weren't compared. RPBE has no dispersion term, so can put a state that dispersion binds, as it does a large adsorbed molecule, far too high. The methods' agreement is therefore also counted without it. A value “on a cluster” is a hybrid's on the slab, corrected to the named method on a cluster that is cut from it, and so isn't independent of that hybrid's."], "members": [{"member": "H₂O", "r²SCAN+rVV10": -0.81, "CCSD(T) on a cluster": -0.64, "HSE06-D3(BJ)": -0.71, "rev-vdW-DF2": -0.71, "RPBE": -0.2, "ωB97M-V on a cluster": -0.71}, {"member": "none", "r²SCAN+rVV10": -0.32, "CCSD(T) on a cluster": -0.26, "HSE06-D3(BJ)": -0.28, "rev-vdW-DF2": -0.27, "RPBE": -0.05, "ωB97M-V on a cluster": -0.27}], "agreement": {"margin": 0.03, "all methods but CCSD(T) on a cluster and RPBE and ωB97M-V on a cluster": {"on_each_member's_sign": {"agree": 2, "disagree": 0}, "on_each_pair's_order": {"agree": 1, "disagree": 0}}, "all methods": {"on_each_member's_sign": {"agree": 2, "disagree": 0}, "on_each_pair's_order": {"agree": 1, "disagree": 0}}, "HSE06-D3(BJ) against r²SCAN+rVV10": {"on_each_member's_sign": {"agree": 2, "disagree": 0}, "on_each_pair's_order": {"agree": 1, "disagree": 0}, "mean_difference": 0.07, "mean_absolute_difference_as_percent_of_the_mean_size": 12.4, "mean_absolute_difference_in_changes_between_members_as_percent_of_their_mean_size": 12.2}, "rev-vdW-DF2 against r²SCAN+rVV10": {"on_each_member's_sign": {"agree": 2, "disagree": 0}, "on_each_pair's_order": {"agree": 1, "disagree": 0}, "mean_difference": 0.075, "mean_absolute_difference_as_percent_of_the_mean_size": 13.3, "mean_absolute_difference_in_changes_between_members_as_percent_of_their_mean_size": 10.2}, "CCSD(T) on a cluster against r²SCAN+rVV10": {"on_each_member's_sign": {"agree": 2, "disagree": 0}, "on_each_pair's_order": {"agree": 1, "disagree": 0}, "mean_difference": 0.115, "mean_absolute_difference_as_percent_of_the_mean_size": 20.4, "mean_absolute_difference_in_changes_between_members_as_percent_of_their_mean_size": 22.4}, "RPBE against r²SCAN+rVV10": {"on_each_member's_sign": {"agree": 2, "disagree": 0}, "on_each_pair's_order": {"agree": 1, "disagree": 0}, "mean_difference": 0.44, "mean_absolute_difference_as_percent_of_the_mean_size": 77.9, "mean_absolute_difference_in_changes_between_members_as_percent_of_their_mean_size": 69.4}, "ωB97M-V on a cluster against r²SCAN+rVV10": {"on_each_member's_sign": {"agree": 2, "disagree": 0}, "on_each_pair's_order": {"agree": 1, "disagree": 0}, "mean_difference": 0.075, "mean_absolute_difference_as_percent_of_the_mean_size": 13.3, "mean_absolute_difference_in_changes_between_members_as_percent_of_their_mean_size": 10.2}}}, {"quantity": "the reaction energy, in eV", "methods_and_checks": ["Plane-wave PAW DFT on slabs in VASP 6.6.1, with no zero-point terms. A learned potential proposed the structures, r²SCAN+rVV10 converged them, and any other method is a single point on those. Where 17 saddles from the same search were set against experiments, mostly for small molecules on silicon and metals, r²SCAN+rVV10's energy from the gas was off by 0.38 eV on average (70% of their mean size), and too low in 16. Against seven measured activation energies of eliminations from silanes, halodisilanes and germanes in the gas, r²SCAN+rVV10 with zero-point terms was off by 0.18 eV on average (8%), and missed our mark on the changes between like reactions (0.28 eV off, or about 100% of their mean size). On those molecules ωB97M-V (7%) and CCSD(T) (5%) met our marks. The highest step of one atom's removal didn't predict the measured activation energies of eight whole etches of Si and SiO₂, and missed our mark. Three of those, all by halogens or their atoms, had a stage for which no path to a stable product was found, and the other five were off by 0.8 eV on average (about 80%). These checks, and any counts of repeated searches, are from calculations in our DFT code, another code. The quickest 26 of 28 steps that were searched afresh in both codes had the same sort of outcome, though in one a search found only a part of the path. Their r²SCAN+rVV10 barriers and other energies differed by a mean 0.018 eV (under 2%), and by at most 0.05 eV but for two reaction energies (0.13 and 0.28 eV), whose searches probably found different products. The other 2 weren't compared. RPBE has no dispersion term, so can put a state that dispersion binds, as it does a large adsorbed molecule, far too high. The methods' agreement is therefore also counted without it. A value “on a cluster” is a hybrid's on the slab, corrected to the named method on a cluster that is cut from it, and so isn't independent of that hybrid's. A relay comes back unchanged, so it can't change this energy. Any differences here only show which forms of the surface and the product each case's search found."], "members": [{"member": "H₂O", "r²SCAN+rVV10": -1.17, "CCSD(T) on a cluster": -1.15, "HSE06-D3(BJ)": -0.92, "rev-vdW-DF2": -1.03, "RPBE": -1.22, "ωB97M-V on a cluster": -1.14}, {"member": "none", "r²SCAN+rVV10": -1.17, "CCSD(T) on a cluster": -1.15, "HSE06-D3(BJ)": -0.92, "rev-vdW-DF2": -1.03, "RPBE": -1.22, "ωB97M-V on a cluster": -1.14}], "agreement": {"margin": 0.03, "all methods but CCSD(T) on a cluster and RPBE and ωB97M-V on a cluster": {"on_each_member's_sign": {"agree": 2, "disagree": 0}, "on_each_pair's_order": {"agree": 0, "disagree": 0, "too_close_to_tell": 1}}, "all methods": {"on_each_member's_sign": {"agree": 2, "disagree": 0}, "on_each_pair's_order": {"agree": 0, "disagree": 0, "too_close_to_tell": 1}}, "HSE06-D3(BJ) against r²SCAN+rVV10": {"on_each_member's_sign": {"agree": 2, "disagree": 0}, "on_each_pair's_order": {"agree": 0, "disagree": 0, "too_close_to_tell": 1}, "mean_difference": 0.25, "mean_absolute_difference_as_percent_of_the_mean_size": 21.4, "mean_absolute_difference_in_changes_between_members_as_percent_of_their_mean_size": null}, "rev-vdW-DF2 against r²SCAN+rVV10": {"on_each_member's_sign": {"agree": 2, "disagree": 0}, "on_each_pair's_order": {"agree": 0, "disagree": 0, "too_close_to_tell": 1}, "mean_difference": 0.14, "mean_absolute_difference_as_percent_of_the_mean_size": 12.0, "mean_absolute_difference_in_changes_between_members_as_percent_of_their_mean_size": null}, "CCSD(T) on a cluster against r²SCAN+rVV10": {"on_each_member's_sign": {"agree": 2, "disagree": 0}, "on_each_pair's_order": {"agree": 0, "disagree": 0, "too_close_to_tell": 1}, "mean_difference": 0.02, "mean_absolute_difference_as_percent_of_the_mean_size": 1.7, "mean_absolute_difference_in_changes_between_members_as_percent_of_their_mean_size": null}, "RPBE against r²SCAN+rVV10": {"on_each_member's_sign": {"agree": 2, "disagree": 0}, "on_each_pair's_order": {"agree": 0, "disagree": 0, "too_close_to_tell": 1}, "mean_difference": -0.05, "mean_absolute_difference_as_percent_of_the_mean_size": 4.3, "mean_absolute_difference_in_changes_between_members_as_percent_of_their_mean_size": null}, "ωB97M-V on a cluster against r²SCAN+rVV10": {"on_each_member's_sign": {"agree": 2, "disagree": 0}, "on_each_pair's_order": {"agree": 0, "disagree": 0, "too_close_to_tell": 1}, "mean_difference": 0.03, "mean_absolute_difference_as_percent_of_the_mean_size": 2.6, "mean_absolute_difference_in_changes_between_members_as_percent_of_their_mean_size": null}}}]}